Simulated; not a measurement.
{"formula": "LiBa3Ir2O9", "space_group": "P6_3/mmc", "property": "magnetic ordering temperature, exchange couplings and magnons", "method": {"name": "r²SCAN linear response, with a classical Monte Carlo", "program": "The DFT code and UppASD 6.0.2"}, "notes": ["These values belong to the calculated collinear order, which may well not be the real one, and another order would have others.", "The spins are turned slightly, with all the electrons free to relax, and the energy is mapped on E = −Σ J e·e over pairs of unit vectors, so a positive J favours parallel spins.", "The model leaves out anisotropy, which can hold a collinear order against a small gain.", "The Curie–Weiss temperature is much rougher than an ordering temperature, and can have the wrong sign where couplings compete.", "A coupling's neighbours are the number of such pairs that an atom of its first site has, on average.", "With the same couplings, quantum spins S would have mean-field and Curie–Weiss temperatures (S + 1)/S times as large as these classical ones.", "An element's sites are numbered as they come in the structure.", "The values leave out spin–orbit coupling.", "The remaining notes are on the crystal's structure and ground state.", "The magnetic orders were compared without spin–orbit coupling, which is strong on Ir, and can change which is lowest.", "r²SCAN can choose the wrong magnetic order, or give one to a crystal that really has none."], "caution": "Some of these results are doubtful; see the notes after them.", "values": {"neel_temperature_K": null, "mean_field_temperature_K": null, "curie_weiss_temperature_K": -117, "model_keeps_the_order": false, "magnon_bandwidth_meV": null, "mean_spins_with_what_they_induce_μB": {"Ir": 2.13}, "chief_couplings": [{"pair": "Ir–Ir", "distance_Å": 2.76, "neighbours": 1, "spins": "opposed", "J_meV": -3.0}, {"pair": "Ir–Ir", "distance_Å": 5.51, "neighbours": 1, "spins": "parallel", "J_meV": 26.8}, {"pair": "Ir–Ir", "distance_Å": 5.51, "neighbours": 2, "spins": "opposed", "J_meV": -20.3}, {"pair": "Ir–Ir", "distance_Å": 5.79, "neighbours": 2, "spins": "parallel", "J_meV": -2.7}, {"pair": "Ir–Ir", "distance_Å": 5.79, "neighbours": 4, "spins": "opposed", "J_meV": -0.7}, {"pair": "Ir–Ir", "distance_Å": 6.42, "neighbours": 4, "spins": "parallel", "J_meV": -0.41}, {"pair": "Ir–Ir", "distance_Å": 6.42, "neighbours": 2, "spins": "opposed", "J_meV": 0.17}, {"pair": "Ir–Ir", "distance_Å": 7.88, "neighbours": 2, "spins": "opposed", "J_meV": -2.3}, {"pair": "Ir–Ir", "distance_Å": 7.88, "neighbours": 4, "spins": "parallel", "J_meV": 0.6}, {"pair": "Ir–Ir", "distance_Å": 8.0, "neighbours": 1, "spins": "parallel", "J_meV": 1.0}, {"pair": "Ir–Ir", "distance_Å": 8.0, "neighbours": 2, "spins": "parallel", "J_meV": -1.0}]}, "structure": {"cell": {"a": 5.795, "c": 14.269}, "sites": [["Li", "2a", 0, 0, 0], ["Ba", "2b", 0, 0, 0.25], ["Ba", "4f", "1/3", "2/3", 0.086], ["Ir", "4f", "1/3", "2/3", 0.6533], ["O", "6h", 0.5168, 0.0336, 0.25], ["O", "12k", 0.1735, 0.347, 0.5837]], "relaxed_in": "r²SCAN", "starting_structure": "a measured one from the Crystallography Open Database"}, "ground_state": {"method": "r²SCAN", "program": "dft", "energy_above_hull_meV_per_atom": 0, "magnetic_order": "antiferromagnetic", "kind_of_order_is_decided_in_this_method": false}, "notes_on_the_results": {"notes": ["In this calculation it is an insulator, with a gap of 0.10 eV. That is judged on a k-mesh, between whose points so narrow a gap may close. The moment on O2 (0.32 μB) counts as induced, and not as a spin. Induced moments are by Hirshfeld's partitioning.", "All of one atom's couplings add up to: Ir +73.2 meV. In such a sum each counts as positive where it favours this order. The model fades them out between 7 and 14 Å, and each sum is of the faded ones, though the chief couplings are given whole. Pairs that the crystal's symmetry relates have different couplings in this order, which no Heisenberg model on a rigid lattice would give. One cause may be that the order strains the cell, so that the pairs' lengths differ from those listed by up to 0.12 Å. The couplings are therefore averaged for all but the magnons, and then add up to: Ir +9.13 meV. In the model, parallel spins lie 20 meV per spin above this order, with the structure held.", "Cooled in UppASD, the model ends in a spiral or canted state, 0.45 meV per spin below this order. That gain is 9.1% of the cooled state's energy. In that state the Ir–Ir pairs at 5.51 Å that are parallel in this order have a mean cosine of −0.88, and the Ir–Ir pairs at 5.79 Å that are opposed in this order have a mean cosine of +0.37.", "In a classical Monte Carlo (UppASD) the cooled state orders at 9.1 K, against 39 K in mean field. Since that state isn't the collinear order that was calculated, neither of its temperatures is given as a value. Couplings from small turns may not hold so far from the calculated order, so they suggest only that turning some spins would lower it. Many other orders have almost the same energy, and the order in which the simulated sample began may only be frozen in, so the Monte Carlo's figure is an upper bound.", "The response is on a k-mesh of 54 points, with a smearing of 0.05 eV. The DFT code warned that this smearing is too wide for a gap on that mesh, so the couplings may be far from those at 0 K. The DFT code warned that this mesh is coarse for partly filled bands, so the couplings may be far off.", "The remaining notes are on the crystal's structure and ground state.", "The gap with spin–orbit coupling isn't given, since it didn't pass our checks.", "The magnetic order is undecided, since the states that were compared may fill their orbitals differently.", "In its magnetic order, a distortion strains the crystal by up to 0.5% and shifts atoms by up to 0.07 Å, which is averaged out in the structure that is given.", "Without a U, the gap in r²SCAN of a compound with moments on an open d shell can be several times too narrow."]}, "run_times": {"this_property": ["r²SCAN single point (60 atoms, 24 k-points, spin-polarised, light settings): 16 s on 16 vCPUs (AMD EPYC).", "r²SCAN single point with exchange couplings (60 atoms, 54 k-points, spin-polarised): 11 min on 16 vCPUs (Intel Xeon).", "UppASD, classical Heisenberg Monte Carlo temperature scan with the model's ground state and spin waves (8 spins and 408 couplings per cell, supercells of some thousands of spins): 1.9 min on 2 vCPUs (AMD EPYC).", "Together these used 3.2 vCPU-hours."]}}